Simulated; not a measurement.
{"title": "A matched pair for the selective deposition of Mo: Mo(NMe₂)₄, with AcOH as the inhibitor, on TiN(100) and on Al₂O₃", "precursor": "Mo(NMe₂)₄ [tetrakis(dimethylamido)molybdenum]", "inhibitor": "AcOH [acetic acid]", "co-reactant": "H₂ [hydrogen]", "series": ["Selective deposition: each precursor, after AcOH [acetic acid], on two surfaces. The first is bare TiN(100), and the second is amorphous Al₂O₃ with 7.2 OH per nm²", "Selective deposition: Mo(NMe₂)₄ [tetrakis(dimethylamido)molybdenum], after each inhibitor, on two surfaces. The first is bare TiN(100), and the second is amorphous Al₂O₃ with 7.2 OH per nm²"], "method": "Plane-wave PAW DFT, on periodic slabs. Learned potentials quenched any glass and proposed the poses and paths, and r²SCAN+rVV10 refined the lowest, so it gives the structures, bond lengths and charges. The other functionals' energies are single points on those structures, with hybrids only where the slab has a gap. A lower pose or path may exist, and only a few sorts of first reaction were searched. On a layer those were up to three sorts at what is left of the surface, and one attack on the inhibitor.", "known_errors": "Such calculations failed our test of whether they predict a measured selectivity. A kinetic rule, which we fixed beforehand, turned their energies into a call of growth on one surface, on the other, or with no selectivity. It was right for 22 of 50 published cases (44%), where always saying “no selectivity” is right for 25. Of the 25 selective cases it got 6 and had 3 backwards, and it called 9 of the other 25 selective. Where all the functionals agreed it was right for 19 of 38. On 24 further cases it got 11, as does that same guess. This tests the slabs, the energies and that rule together, and says nothing of any one energy's accuracy. The simpler comparisons of rates that are given here weren't tested themselves, and neither they nor the methods' agreement should be read as a forecast of whether or where a film grows. Each surface is one small, ideal patch, which is taken to stay as it is. A rate is that of the most reactive site that was found, however scarce, so a face with few such sites can seem as reactive as one with many. Steps, grain boundaries, dirt, later reactions, the precursor's decomposition in the gas and the growth of nuclei are left out, so a ratio of first steps' rates isn't a film's selectivity. This method's transition states missed our check against measurements: r²SCAN+rVV10 put 18 of 19, mostly of small molecules on silicon and metals, lower against the gas than experiments do, and was off by 0.38 eV on average (76% of their mean size, or 3.7 decades in a rate at 250 °C), and rev-vdW-DF2 by 0.30 eV (59%). A second check judged r²SCAN+rVV10's mean errors by pass marks that we fixed beforehand. Its measurements are mostly of small molecules, and its desorptions mostly of weakly bound ones, near 200 K. The 55 free-energy barriers to desorption from metals were 22% off, mostly too high, which passes, but is no better than guessing one value for all (rev-vdW-DF2 was 30% off, mostly too low, and misses). Without Au and Ag r²SCAN+rVV10's error is 32%, which would miss. The 31 on bare oxides and graphite were 18% off, which passes (rev-vdW-DF2 was 29% off, and misses). The 20 prefactors of desorption were 1.5 decades off, mostly too high, which only just passes, but is no better than guessing one value for all. The 16 free-energy barriers to a first reaction on metals were 26% off, mostly too low, which misses (rev-vdW-DF2 was 26% off, mostly too low, and misses). The 14 free-energy barriers to a layer's decomposition on metals were 51% off, mostly too high, which misses, and is no better than guessing one value for all (rev-vdW-DF2 was 50% off, and misses). The worst was four times too high, in a perfect layer that left its fragments no free site, and 3 more layers gave no value. The 10 chances that a precursor reacts at a collision were 4.2 decades off, too high in 8, which misses, and is no better than guessing one value for all (rev-vdW-DF2 was 4.0 decades off, too high in 8, and misses). About half of those references are our estimates from the dose that saturates a face, whereas the calculation is for its best site. The 12 chances that H₂ or CH₄ reacts at a collision with a metal were 1.6 decades off, too high in 12, which passes (rev-vdW-DF2 was 1.0 decades off, too high in 10, and passes). The 43 full layers' densities were 27% off, which misses. On metals the outcome was right for 42 of 43 molecules that react on heating, and 18 of 27 that leave whole, which misses. Another 5 of its slowest cases hadn't ended. No rate was checked for a precursor of Mo, Ru or Hf, on a native oxide, or for any precursor on a layer. The Al₂O₃ slab isn't in its lowest form. The values here count from the slab as it was prepared, unless they say otherwise.", "definitions": "Energies are electronic ones, in eV, with no zero-point term. A binding energy, a top and a reaction energy count from the surface and the molecule apart, and are negative where they lie lower. A reaction's top is its highest saddle, or what stands in for one, and its products may lie higher still. Its barrier is that top above the whole molecule's bound state, as it's given. No barrier was searched between that state and the gas or a path's start, so the desorption barrier is taken as the binding's size. A reaction's values are those of the site where its path was followed, and its product may lie lower at another. A table of the fastest reaction's rates takes each method's own fastest at each temperature. But on a layer each reaction's way in from the gas was followed too, and gives the top where it's the harder step. A layer's loss counts from the intact layer, with any co-reactant apart. It's that of one of the better-held molecules, so a weaker one may go sooner, and the last ones later. A method that has no value for it is given r²SCAN+rVV10's in the fates. Those and the uptakes are a freshly dosed layer's, before any co-reactant. A star marks what is bound to the surface, and ·H a molecule or ligand that has taken up a hydrogen.", "rates": {"about": "Rates are by transition-state theory, from each named method's energies on r²SCAN+rVV10's structures, with a value for each temperature. The spread is the range of the methods' logarithms. rev-vdW-DF2 and optB88-vdW are close kin, so their agreement shows little. Gases are ideal, with their translation, rigid rotation, symmetry number and spin. Calculated vibrations are r²SCAN+rVV10's harmonic ones, of the whole molecule and of the surface's light atoms that it engages. A small imaginary one counts as real, and any under 50 cm⁻¹ is raised to that. Estimated vibrations come from a rule of ours, which turns a gas's rigid motions into soft vibrations and is fitted to calculated ones, so their prefactors are only typical ones. On 919 calculated states, most of them outside that fit, it misses the free energy's thermal part by 12% on average (about 13-fold in a rate at 280 °C), and by far more with bulky ligands, so it's shifted to match a like calculated state where there is one. For a bulky precursor that is bonded or reacting on an insulator's layer, that shift instead comes from fits of ours to how tightly its structure is held, made on about 4,000 calculated states. With each face left out in turn, they miss those states' thermal part by 5% on average (about threefold in a rate at 250 °C). They're less sure in the most crowded states, and at a top that is no saddle. On a conductor's layer the same fits are used, and are less sure, since they were made on insulators. They're corrected there by half of their mean miss on the clean face, for that precursor or else for others. Every site is taken to cover 0.2 nm², to match the calculated one, to ignore its neighbours and to trap each molecule that strikes it while it's empty. Desorption follows from that by detailed balance. “At once” marks a constant over kT/h, about 10¹³ s⁻¹, where this theory fails and no spread is given. A reaction's rate is how fast an unreacted site is converted for good, if that were its only reaction. A product can fall back until its by-product leaves, or until a further step uses it up, which is assumed to take a second. Only the time that a site spends unreacted is counted, so a rate can exceed that step's. A layer's group that leaves as a molecule counts as lost only once it's in the gas. An H atom that splits off an arriving molecule on a metal is assumed not to return. The rate includes the wait for a molecule, so it can't exceed the collisions, and methods that all reach that limit may still differ on the barrier. Tunnelling, other conformers and a weakly bound molecule's free gliding are left out, so the spread isn't the whole error. These are single steps on an ideal face, and not rates of growth.", "celsius": [150, 250, 350], "pressures_Pa": {"precursor": 10, "inhibitor": 100, "co-reactant": 100}}, "surfaces": {"TiN(100)": {"is": "bare TiN(100)", "work_function_eV": {"r²SCAN+rVV10": 2.79}}, "Al₂O₃": {"is": "amorphous Al₂O₃ with 7.2 OH per nm²", "note": "This is one patch of 1.1 nm² of one glass, whose sites differ from each other and from other patches'.", "slab's_band_edges_from_the_vacuum_eV": {"r²SCAN+rVV10": {"highest_filled": -6.72, "lowest_empty": -2.14}, "HSE06-D3(BJ)": {"highest_filled": -7.6, "lowest_empty": -1.92}}}}, "precursor_on_the_clean_surfaces": {"TiN(100)": {"cell": "1.16 nm², 104 atoms before the gas, 3×3 k-points and 510 eV", "doubts": ["Some of these results are doubtful; see the notes after them."], "whole_molecule": {"held_by": "1 bond between its Mo and the face's N and 3 bonds between its N and the face's Ti", "shortest_distances_Å": {"its Mo to the face's N": 2.13, "its N to the face's Ti": 2.14}, "its_most_stretched_bond": "Mo–N, by 17%", "bader_charge_of_the_bound_molecule_e": -0.8, "binding_energy_eV": {"r²SCAN+rVV10": -3.27, "rev-vdW-DF2": -2.51, "optB88-vdW": -2.83, "spread": "0.76 eV (23%)"}, "vibrations": "calculated", "desorption": {"log10_prefactor_per_second_at_250_C": 22.4, "log10_rate_constant_per_second": {"r²SCAN+rVV10": [-15.4, -8.1, -3.3], "rev-vdW-DF2": [-6.3, -0.8, 2.9], "optB88-vdW": [-10.1, -3.9, 0.3], "spread": [9.1, 7.3, 6.2]}}}, "fastest_reaction_by_r²SCAN+rVV10_at_250_C": {"equation": "Mo(NMe₂)₄ → C₈H₂₃MoN₄* + H*, by C–H scission, on the face's metal atoms", "doubts": ["Some of these results are doubtful; see the notes after them."], "sort": "scission of one of its C–H bonds on the face's metal atoms", "lengths_at_its_top_Å": {"C–H, parting": 1.37}, "bader_charge_of_the_gas's_atoms_at_its_end_e": -1.11, "reaction_energy_eV": {"r²SCAN+rVV10": -3.65, "rev-vdW-DF2": -3.09, "optB88-vdW": -3.36, "spread": "0.56 eV (15%)"}, "vibrations": "calculated", "notes_on_the_results": {"doubts": ["By r²SCAN+rVV10 at 250 °C its H could return within a second, so its rate holds only if that H is carried off.", "On its path the molecule comes near its periodic image, so the values include that contact."]}}, "other_reactions": [{"equation": "Mo(NMe₂)₄ → Mo(NMe₂)₃* + NMe₂*", "doubts": ["Some of these results are doubtful; see the notes after them."], "r²SCAN+rVV10": {"reaction_energy_eV": -3.15}, "notes_on_the_results": {"doubts": ["At 250 °C its product mostly falls back.", "One of its bonds parts where no saddle was located, so its saddle is that of another stage.", "On its path the molecule comes near its periodic image, so the values include that contact."]}}], "notes_on_the_results": {"doubts": ["The bound molecule comes within 2.9 Å of its periodic image, so its energy includes that contact."]}}, "Al₂O₃": {"doubts": ["Some of these results are doubtful; see the notes after them."], "whole_molecule": {"held_by": "1 bond between its N and the face's Al and 2 hydrogen bonds between its N and the face's H", "shortest_distances_Å": {"its N to the face's Al": 1.99, "its N to the face's H": 2.12}, "its_most_stretched_bond": "Mo–N, by 12%", "bader_charge_of_the_bound_molecule_e": 0.02, "binding_energy_eV": {"r²SCAN+rVV10": -1.5, "rev-vdW-DF2": -1.16, "optB88-vdW": -1.55, "HSE06-D3(BJ)": -1.42, "ωB97M-V": -1.65, "spread": "0.49 eV (33%)"}, "vibrations": "calculated", "desorption": {"log10_prefactor_per_second_at_250_C": 21.9, "log10_rate_constant_per_second": {"r²SCAN+rVV10": [6.1, 9.2, 11.2], "rev-vdW-DF2": [10.1, 12.4, "at once"], "optB88-vdW": [8.7, 10.8], "HSE06-D3(BJ)": [7.1, 9.9, 11.8], "ωB97M-V": [4.3, 7.6, 9.9]}}}, "fastest_reaction_by_r²SCAN+rVV10_at_250_C": {"equation": "O–H* + Mo(NMe₂)₄ → O–Mo(NMe₂)₃* + HNMe₂", "doubts": ["Some of these results are doubtful; see the notes after them."], "sort": "exchange of its NMe₂ with the face's O–H", "lengths_at_its_top_Å": {"O–H, parting": 1.26, "H–N, forming": 1.21, "Mo–O, forming": 2.44}, "reaction_energy_with_the_by_product_in_the_gas_eV": {"r²SCAN+rVV10": -0.84, "rev-vdW-DF2": -0.61, "optB88-vdW": -0.89, "HSE06-D3(BJ)": -0.81, "ωB97M-V": -0.85, "spread": "0.28 eV (33%)"}, "the_same_with_the_product_settled_to_a_lower_form_which_the_rates_do_not_use_eV": {"r²SCAN+rVV10": -1.86, "rev-vdW-DF2": -1.27, "optB88-vdW": -1.61, "HSE06-D3(BJ)": -1.78, "ωB97M-V": -1.92, "spread": "0.65 eV (35%)"}, "desorption_barrier_of_the_by_product_eV": {"r²SCAN+rVV10": 0.77, "rev-vdW-DF2": 0.44, "optB88-vdW": 0.55, "HSE06-D3(BJ)": 0.57, "spread": "0.33 eV (43%)"}, "vibrations": "calculated", "log10_prefactor_per_second_at_250_C": 12.6, "notes_on_the_results": {"doubts": ["Another proposed path, which might be lower, came to nothing in DFT.", "The total spin changes on its way, and that crossing wasn't calculated."]}}, "other_reactions": [{"equation": "Mo(NMe₂)₄ → Mo(NMe₂)₃* + NMe₂*, with one of the face's OH pulled off it and onto the Mo in the product's settled form, so that the unit has no bond to the face", "doubts": ["Some of these results are doubtful; see the notes after them."], "notes_on_the_results": {"doubts": ["At 250 °C its product mostly falls back.", "One of its bonds parts where no saddle was located, so its saddle is that of another stage.", "Its product is a neutral MoC₆H₁₉N₃O with no bond to the face, which could desorb. That wasn't calculated, so its rate isn't that of anything's staying, and leaves out any escape before that product falls back.", "On its path the molecule comes near its periodic image, so the values include that contact.", "Its reaction energy is that of a lower form of the product, to which no way was calculated."]}}], "notes_on_the_results": {"doubts": ["D3's coefficients for Mo switch near these structures, by a step of about 0.13 eV for each such atom, so HSE06-D3(BJ)'s values are less sure.", "The single point of the bound molecule has a force of 0.38 eV/Å, where the run that made its structure had 0.02."]}}}, "inhibitor_on_the_clean_surfaces": {"TiN(100)": {"cell": "1.16 nm², 104 atoms before the gas, 3×3 k-points and 540 eV", "doubts": ["Some of these results are doubtful; see the notes after them."], "whole_molecule": {"held_by": "1 bond between its O and the face's Ti and 1 hydrogen bond between its H and the face's N", "shortest_distances_Å": {"its O to the face's Ti": 2.17, "its H to the face's N": 1.56}, "its_most_stretched_bond": "O–H, by 9%", "bader_charge_of_the_bound_molecule_e": -0.11, "binding_energy_eV": {"r²SCAN+rVV10": -1.21, "rev-vdW-DF2": -1.04, "optB88-vdW": -1.12, "spread": "0.17 eV (14%)"}, "vibrations": "calculated", "desorption": {"log10_prefactor_per_second_at_250_C": 17.2, "log10_rate_constant_per_second": {"r²SCAN+rVV10": [3.3, 5.9, 7.7], "rev-vdW-DF2": [5.2, 7.5, 9.1], "optB88-vdW": [4.4, 6.8, 8.5], "spread": [1.9, 1.6, 1.4]}}}, "fastest_reaction_by_r²SCAN+rVV10_at_250_C": {"equation": "AcOH → OAc* + H*, by O–H scission, with the H going to the face's N", "sort": "scission of its O–H bond at the face's N", "lengths_at_its_top_Å": {"O–H, parting": 1.17, "H–N, forming": 1.35}, "bader_charge_of_the_gas's_atoms_at_its_end_e": -0.4, "reaction_energy_eV": {"r²SCAN+rVV10": -1.87, "rev-vdW-DF2": -1.57, "optB88-vdW": -1.7, "spread": "0.30 eV (16%)"}, "vibrations": "calculated"}, "notes_on_the_results": {"doubts": ["The program warned of the electronic state or energy of the bound molecule (density in vacuum)."]}}, "Al₂O₃": {"doubts": ["Some of these results are doubtful; see the notes after them."], "whole_molecule": {"held_by": "1 bond between its O and the face's Al and 1 hydrogen bond between its H and the face's O", "shortest_distances_Å": {"its O to the face's Al": 1.88, "its H to the face's O": 1.4}, "its_most_stretched_bond": "O–H, by 12%", "bader_charge_of_the_bound_molecule_e": -0.08, "binding_energy_eV": {"r²SCAN+rVV10": -1.5, "rev-vdW-DF2": -1.32, "optB88-vdW": -1.42, "HSE06-D3(BJ)": -1.42, "ωB97M-V": -1.42, "spread": "0.18 eV (12%)"}, "vibrations": "calculated", "desorption": {"log10_prefactor_per_second_at_250_C": 18.4, "log10_rate_constant_per_second": {"r²SCAN+rVV10": [1.2, 4.5, 6.7], "rev-vdW-DF2": [3.3, 6.2, 8.1], "optB88-vdW": [2.2, 7.4], "HSE06-D3(BJ)": [2.2, 7.4], "ωB97M-V": [2.2, 7.4]}}}, "fastest_reaction_by_r²SCAN+rVV10_at_250_C": {"equation": "OH* + AcOH → OAc* + H₂O", "sort": "condensation of its O–H with the face's O–H group", "lengths_at_its_top_Å": {"O–H, parting": 1.03, "H–O, forming": 1.53, "Al–O, forming": 2.64}, "reaction_energy_with_the_by_product_in_the_gas_eV": {"r²SCAN+rVV10": -0.63, "rev-vdW-DF2": -0.54, "optB88-vdW": -0.62, "HSE06-D3(BJ)": -0.71, "ωB97M-V": -0.67, "spread": "0.17 eV (27%)"}, "the_same_with_the_product_settled_to_a_lower_form_which_the_rates_do_not_use_eV": {"r²SCAN+rVV10": -0.81, "rev-vdW-DF2": -0.67, "optB88-vdW": -0.75, "HSE06-D3(BJ)": -0.77, "ωB97M-V": -0.9, "spread": "0.23 eV (28%)"}, "desorption_barrier_of_the_by_product_eV": {"r²SCAN+rVV10": 0.39, "rev-vdW-DF2": 0.35, "optB88-vdW": 0.35, "HSE06-D3(BJ)": 0.23, "ωB97M-V": 0.24, "spread": "0.16 eV (41%)"}, "vibrations": "calculated and estimated", "log10_prefactor_per_second_at_250_C": 13.4}, "other_reactions": [{"equation": "AcOH → OAc* + H*, by O–H scission", "doubts": ["Some of these results are doubtful; see the notes after them."], "notes_on_the_results": {"doubts": ["At 250 °C its product mostly falls back.", "Its top is a saddle that a separate search of ours found, and wasn't converged again here.", "Its reaction energy is that of a lower form of the product, to which no way was calculated."]}}], "notes_on_the_results": {"doubts": ["One of the face's protons moved to, or well towards, another atom under the bound molecule. The binding includes that, and no barrier to it was searched for."]}}}, "inhibitor_layers": {"TiN(100)": {"form": "a layer of C₂H₃O₂ from AcOH, held by O–Ti bonds (AcOH → C₂H₃O₂* + ½ H₂)", "molecules_in_the_cell": 10, "molecules_per_nm2": 5.6, "height_Å": 4.5, "bonds_to_the_face": {"O–Ti": {"for_each_molecule": 2.0, "mean_Å": 2.05}}, "share_of_the_face_hidden_from_above": 0.87, "widest_opening_from_above_Å": 1.7, "widest_opening_with_one_missing_Å": 4.1, "energy_of_adding_the_first_eV": {"r²SCAN+rVV10": -2.52, "rev-vdW-DF2": -2.22, "optB88-vdW": -2.38, "spread": "0.30 eV (12%)"}, "loss_by_heat": {"equation": "C₂H₃O₂* → C₂H₃O* + O*", "doubts": ["An acid's layer on a metal may also decompose by C–H scission, which wasn't searched, and so may go far sooner than this.", "Some of these results are doubtful; see the notes after them."], "reaction_energy_eV": {"r²SCAN+rVV10": 1.97, "rev-vdW-DF2": 2.08, "optB88-vdW": 1.93, "spread": "0.15 eV (8%)"}, "vibrations": "calculated and estimated", "notes_on_the_results": {"doubts": ["By r²SCAN+rVV10 at 250 °C its product mostly falls back, so its rate of crossing is an upper limit on its decomposing by this path.", "In C₂H₃O₂* → C₂H₃O* + O* nothing was followed to the gas. Its products lie where the path ended, which may be far above their lowest places. So the molecule may decompose nearly as fast as it crosses that top."]}}, "loss_by_H₂": {"equation": "C₂H₃O₂* + H₂ → AcOH + H*", "doubts": ["Some of these results are doubtful; see the notes after them."], "note": "In r²SCAN+rVV10 its top is crossed far faster than this, and the rate is set by the escape of what leaves.", "reaction_energy_with_the_by_product_adsorbed_eV": {"r²SCAN+rVV10": 1.04, "rev-vdW-DF2": 1.06, "optB88-vdW": 1.09, "spread": "0.05 eV (5%)"}, "reaction_energy_with_the_by_product_in_the_gas_eV": {"r²SCAN+rVV10": 2.88, "rev-vdW-DF2": 2.73, "optB88-vdW": 2.93, "spread": "0.20 eV (7%)"}, "vibrations": "calculated", "log10_rate_per_molecule_per_second": {"r²SCAN+rVV10": [-26.1, -19.5, -15.0], "rev-vdW-DF2": [-24.4, -18.1, -13.8], "optB88-vdW": [-26.7, -20.0, -15.4], "spread": [2.3, 1.9, 1.6]}, "notes_on_the_results": {"doubts": ["Another proposed path, which might be lower, came to nothing in DFT.", "Its saddle is very loose, or another motion's."]}}}, "Al₂O₃": {"form": "a layer of C₂H₃O₂ from AcOH, held by O–Al bonds, in place of some of the face's OH (AcOH + OH* → C₂H₃O₂* + H₂O)", "height_Å": 2.7, "bonds_to_the_face": {"O–Al": {"for_each_molecule": 1.7, "mean_Å": 1.9}}, "hydrogen_bonds": {"the face's O–H to its O": {"for_each_molecule": 0.3, "mean_Å": 1.66}}, "share_of_the_face_hidden_from_above": 0.86, "widest_opening_from_above_Å": 1.9, "widest_opening_with_one_missing_Å": 3.0, "face's_protons_left_in_the_cell": {"O–H": 2}, "energy_of_adding_the_first_eV": {"r²SCAN+rVV10": -0.81, "rev-vdW-DF2": -0.65, "optB88-vdW": -0.74, "HSE06-D3(BJ)": -0.77, "ωB97M-V": -0.88, "spread": "0.23 eV (28%)"}, "loss_by_heat": {"equation": "C₂H₃O₂* + H* → AcOH", "doubts": ["Some of these results are doubtful; see the notes after them."], "reaction_energy_with_the_by_product_in_the_gas_eV": {"r²SCAN+rVV10": 1.82, "rev-vdW-DF2": 1.57, "optB88-vdW": 1.78, "HSE06-D3(BJ)": 1.63, "ωB97M-V": 1.86, "spread": "0.29 eV (16%)"}, "vibrations": "calculated and estimated", "notes_on_the_results": {"doubts": ["Its top has no imaginary vibration among the atoms that were moved, so it's very flat, or needs more of the face to move.", "Bonds other than its own changed too, and the energies include that.", "The step C₂H₃O₂* + H* → AcOH uses up a cell's 2 remaining acidic H, so by itself it can take at most 2 of its 6 molecules, and only thins the layer.", "The layer is crowded, in that its weakest molecule gains 1.1 eV less than a lone one in r²SCAN+rVV10. Any one molecule's loss can relieve that, so a fast loss may only thin the layer."]}}, "loss_by_H₂": {"equation": "C₂H₃O₂* + H₂ → AcOH + H*", "doubts": ["Some of these results are doubtful; see the notes after them."], "reaction_energy_with_the_by_product_in_the_gas_eV": {"r²SCAN+rVV10": 1.91, "rev-vdW-DF2": 1.73, "optB88-vdW": 1.91, "HSE06-D3(BJ)": 1.75, "ωB97M-V": 1.89, "spread": "0.18 eV (9%)"}, "vibrations": "calculated", "log10_rate_per_molecule_per_second": {"r²SCAN+rVV10": [-15.1, -10.7, -7.9], "rev-vdW-DF2": [-13.1, -9.7, -7.6], "optB88-vdW": [-15.1, -10.7, -8.0], "HSE06-D3(BJ)": [-13.2, -7.5], "ωB97M-V": [-15.0, -11.1, -8.8]}, "notes_on_the_results": {"doubts": ["The layer is crowded, in that its weakest molecule gains 1.1 eV less than a lone one in r²SCAN+rVV10. Any one molecule's loss can relieve that, so a fast loss may only thin the layer."]}}, "notes_on_the_results": {"doubts": ["At 200 °C, with the inhibitor at 100 Pa and what it gives off at 0.1 Pa, this layer's free energy is up to 0.5 eV a cell above that of a layer of 4 molecules, by r²SCAN+rVV10 and a lone molecule's thermal terms. So it would fill only with more of the inhibitor, or less of that gas."]}}}, "precursor_on_a_full_layer": {"TiN(100)": {"not_searched": ["The clean face's reaction Mo(NMe₂)₄ → Mo(NMe₂)₃* + NMe₂* wasn't searched here."], "whole_molecule": {"held_by": "no bond or hydrogen bond, going by distances", "shortest_distances_Å": {"its H to an inhibitor's H": 2.25}, "height_of_its_Mo_above_the_undisturbed_layer's_highest_heavy_atom_Å": 3.4, "bader_charge_of_the_bound_molecule_e": 0.16, "binding_energy_eV": {"r²SCAN+rVV10": -0.53, "rev-vdW-DF2": -0.43, "optB88-vdW": -0.73, "spread": "0.30 eV (57%)"}, "vibrations": "estimated", "desorption": {"log10_rate_constant_per_second": {"r²SCAN+rVV10": ["at once", "at once", "at once"], "rev-vdW-DF2": ["at once", "at once", "at once"], "optB88-vdW": [11.3, 12.7, "at once"]}}}}}, "precursor_on_a_layer_with_one_molecule_missing": {"TiN(100)": {"whole_molecule": {"held_by": "no bond or hydrogen bond, going by distances", "shortest_distances_Å": {"its H to the face's Ti": 2.44}, "height_of_its_Mo_above_the_undisturbed_layer's_highest_heavy_atom_Å": 1.7, "bader_charge_of_the_bound_molecule_e": 0.21, "binding_energy_eV": {"r²SCAN+rVV10": -1.06, "rev-vdW-DF2": -0.91, "optB88-vdW": -1.32, "spread": "0.41 eV (39%)"}, "vibrations": "estimated", "desorption": {"log10_prefactor_per_second_at_250_C": 18.6, "log10_rate_constant_per_second": {"r²SCAN+rVV10": [7.4, 11.0], "rev-vdW-DF2": [9.1, 11.0, 12.2], "optB88-vdW": [4.3, 7.0, 8.9]}}}, "reactions": "The clean face's reaction Mo(NMe₂)₄ → Mo(NMe₂)₃* + NMe₂* wasn't searched here. The products of scission of one of its C–H bonds on the face's metal atoms didn't keep their bonds as DFT relaxed them. The products of an attack at the O that anchors the inhibitor, with a ligand going to the face's Ti didn't keep their bonds as DFT relaxed them."}}, "run_times": {"about": "Measured hours of all the calculations that this pair draws on, most of which other records share. A card is a GPU.", "programs": ["dft", "dft", "PET-MAD-S 1.6.0", "dft-python", "simple-dftd3 1.7"], "r²SCAN+rVV10": {"core_hours": 1973.45}, "rev-vdW-DF2": {"core_hours": 168.36}, "optB88-vdW": {"core_hours": 246.34}, "HSE06-D3(BJ)": {"core_hours": 49.78, "card_hours": 0.23}, "ωB97M-V": {"core_hours": 13.51, "card_hours": 0.33}, "searches, and other runs": {"core_hours": 1251.53, "card_hours": 0.35}}}